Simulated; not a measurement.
{"formula": "W4MoCr5", "space_group": "P4/mmm", "property": "magnetic moments under pressure", "method": {"name": "r²SCAN, from cells of slightly less and more volume with the shape and atoms relaxed, at 0 K", "program": "dft", "known_error": "In our tests of r²SCAN on three strongly magnetic metals, the net moment's fall with pressure was within 12% of the measured one in two of them, but three times too small in YFe₂, and in 29 crystals whose d ln m/d ln V was 1 or more, another meta-GGA found no magnetic order in half, and typically differed by a factor of two in the rest."}, "notes": ["The values leave out spin–orbit coupling.", "The remaining notes are on the crystal's structure and ground state.", "r²SCAN puts the magnetic metals Cr, Fe and Co too low in energy beside many of their compounds, so one that has been made can seem unstable, most of all where that element is among its competing phases."], "caution": "The crystal's structure or ground state is in some doubt; see the notes after the results.", "structure": {"cell": {"a": 3.008, "c": 15.052}, "sites": [["W", "2g", 0, 0, 0.1998], ["W", "2g", 0, 0, 0.4], ["Mo", "1a", 0, 0, 0], ["Cr", "1d", 0.5, 0.5, 0.5], ["Cr", "2h", 0.5, 0.5, 0.0996], ["Cr", "2h", 0.5, 0.5, 0.2999]], "relaxed_in": "r²SCAN", "starting_structure": "a calculated one from the Alexandria database"}, "values": {"log_moment_slope_with_log_volume": 21.2, "hydrostatic_bulk_modulus_GPa": 284}, "ground_state": {"method": "r²SCAN", "program": "dft", "energy_above_hull_meV_per_atom": 154, "magnetic_order": "ferrimagnetic", "kind_of_order_is_decided_in_this_method": false}, "notes_on_the_results": {"notes": ["With 2% less and more volume (steps of 0.02 in ln V), and the shape and atoms relaxed, in the same magnetic order, the pressure changes by +5.97 and −5.37 GPa, which is a bulk modulus of 284 GPa. Each 1% of volume changes a by 0.33% and c by 0.33%.", "The integral of the spin density's size, which is 0.21 μB per atom, changes by −37.29% when squeezed and by +47.69% when stretched, so d ln m/d ln V is 21.25. The net moment changes by −0.133 and +0.154 μB per formula unit.", "The remaining notes are on the crystal's structure and ground state.", "The magnetic order is undecided, since the lowest states are too close to rank with confidence. DFT often gives a metal weak moments that the real one lacks, so this one's may not be real.", "Spin–orbit coupling takes the ground state's largest spin moment from 0.41 to 0.23 μB."]}, "run_times": {"this_property": ["r²SCAN relaxation in a fixed cell, 6 runs (10 atoms, 676 k-points, spin-polarised): from 19 s (2 steps) to 39 s (3 steps) on 16 vCPUs, summing to 2.9 min."]}}